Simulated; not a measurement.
{"subject": "Diffusion of one Ni adatom on 4H-SiC(0001), with one H on each top Si atom", "series": ["Adatoms on 4H-SiC(0001), with one H on each top Si atom, in which the adatom changes"], "substrate": "The cell has C₄₈H₂₄Si₄₈ and one adatom, in 10.65 × 10.65 Å at 120°, and is 26.3 Å high. The slab was cut from the bulk crystal, with 4 bilayers and an H-capped back. The lowest bilayer and its H are held. Its lattice constants are r²SCAN+rVV10's. It ends on a hexagonally stacked bilayer, which is one of this polytype's two sorts of terrace. The clean slab was relaxed in each semilocal method, also from one random shake, which found nothing lower by over 0.02 eV.", "method": {"r²SCAN+rVV10": "Plane-wave PAW in the DFT code, with a cutoff of 510 eV (the middle of a smooth one), 2 × 2 k-points centred on Γ, Gaussian smearing of 0.01 eV extrapolated to zero, and a dipole correction. Spin is collinear, with a free moment. Each site and saddle is converged to 0.03 eV/Å on DFT's own forces, and each saddle's DFT curvature along its path is negative or nearly zero, unless a doubt says otherwise. Forces had an SCF tolerance of 1e-6 eV an atom, which is looser than the default. Each energy had the default, and the program's search for lower electronic states.", "rev-vdW-DF2": "Converged in the same way in the same cell, with a cutoff of 510 eV. Its points began at r²SCAN+rVV10's, and it had no search of its own for other sites or paths.", "PBEsol": "Converged in the same way in the same cell, with a cutoff of 510 eV. Its points began at r²SCAN+rVV10's, and it had no search of its own for other sites or paths.", "HSE06+D3(BJ)": "Single points on r²SCAN+rVV10's structures, at 510 eV, with the search for lower electronic states. D3 has its published weights, under which its coefficients can jump along a path, so the barriers are HSE06's without it. Only each route's highest saddle was repeated.", "search": "The learned potential PET-OMat-S v1.0.0 and then PET-MAD-S v1.6.0, corrected to this case's 20 r²SCAN+rVV10 points, proposed the structures. From 6 unlike places it found 2 sites and traced 2 paths between sites. Exchange with the surface's atoms isn't covered. Every energy here is DFT's, but which sites a saddle joins, and the stability of each point in other directions, rest on that corrected potential. Two uncorrected potentials also relaxed starts on and between the surface's caps. DFT tried 2 proposals of theirs, which gave no site under the lowest until then. One more round let routes stop at minima beneath the surface that lie above the lowest site, and gave no clearly lower route on the corrected potential.", "left_out": "The energies have no zero-point or thermal part, and no spin–orbit coupling. The cell is neutral, and the surface has no defects but those named."}, "known_errors": ["Against 87 measured barriers on flat faces, mostly of metals, r²SCAN+rVV10's median error is 26% (0.08 eV), more often too high than too low, which misses our mark of 20%. Between cases that share an adatom or a substrate and differ by over 0.1 eV, it has the right order in 169 of 186 pairs, with a mean error of 47% of the mean difference. The measurements have errors too, and those of different laboratories sometimes differ severalfold. Only 9 of them aren't on metals (Ge(001), Si(001), TiO2(110), graphene), and there the median error is 31% (0.09 eV), or 26% in PBEsol.", "Against 26 measured adsorption energies of metal atoms, nearly all on metals, r²SCAN+rVV10's median error is 26% (0.53 eV; always guessing the measured median gives 15%), and it binds too strongly in 21. That misses our mark of 10%.", "A harder search from other starts, begun on another potential, was made for 19 random cases of this sort (4 slower ones, on the less symmetric faces above all, had not ended, and may do worse). It changed 1 of 18 barriers by over 0.03 eV (+0.12 eV), and 3 more had a value in only one of the searches. Rearranged structures are only met by chance, and it met one over 0.1 eV below the usual search's lowest in 4 of those cases. In one its lowest site was 0.1 eV (3%) lower.", "Thicker or wider slabs of this sort weren't tried with an adatom."], "meanings": "An adsorption energy is from the clean slab and the free atom, and is negative where the atom binds. A barrier for hopping is the highest saddle on the lowest route that was found from the adatom's lowest site to a copy of it, less that site's energy. A structure counts as rearranged, and not as a site, if an atom of the slab has left its place, or if the adatom lies over 2 Å below where it would touch the slab from above (by covalent radii). Hydrogen isn't counted in that height, and at a site the hydrogens may have turned, and one may have left its atom, by up to 4.2 Å.", "doubts": ["Some of these results are doubtful; see the notes after them."], "energies_eV": {"barrier for hopping, in the easiest direction": {"r²SCAN+rVV10": 0.553, "rev-vdW-DF2": 0.406, "PBEsol": 0.633, "HSE06": 0.417}, "adsorption energy": {"r²SCAN+rVV10": -2.872, "rev-vdW-DF2": -3.033, "PBEsol": -3.981, "HSE06+D3(BJ)": -2.191}, "adsorption energy in a structure with a surface bond to H opened": {"r²SCAN+rVV10": -1.302}}, "agreement_between_methods": ["The barrier for hopping spans 0.227 eV among these 4 methods, or 45% of their mean size.", "The adsorption energy spans 1.790 eV among these 4 methods, or 59% of their mean size.", "They agree on the sign of each energy that more than one of them gives."], "rates_per_second": {"about": "At 25, 100, 250 and 400 °C, for crossing one copy of that saddle from the site that its barrier counts from, by transition-state theory with no tunnelling or recrossing. Every method takes r²SCAN+rVV10's prefactors, which treat the adatom alone, on a held slab, as a quantum harmonic oscillator. The prefactors haven't been checked against measurements, and an error of 0.1 eV in a barrier changes a rate 49-fold at 25 °C and 5.6-fold at 400 °C.", "hopping, in the easiest direction": {"prefactor": "5.7e12, 5.6e12, 5.5e12, 5.5e12 (from vibrations of 6.3, 6.3 and 7.1 THz at the site, and 7.0 and 7.4 THz across the saddle)", "r²SCAN+rVV10": "2.5e3, 1.9e5, 2.6e7, 4.0e8", "rev-vdW-DF2": "7.8e5, 1.8e7, 6.8e8, 5.0e9", "PBEsol": "1.1e2, 1.6e4, 4.4e6, 1.0e8", "HSE06": "5.1e5, 1.3e7, 5.3e8, 4.2e9", "fastest_over_slowest": "6.9e3, 1.2e3, 1.5e2, 50"}}, "routes_in_r²SCAN+rVV10": {"barrier for hopping, in the easiest direction": "Routes of this height span the whole plane. On the corrected potential one of them has 2 moves, of 1.8 and 1.8 Å, and advances by (0.0, 3.1) Å."}, "sites_and_saddles_in_r²SCAN+rVV10": {"lowest site": {"nearest_neighbours_A": "3 H at 1.66, 1 C at 2.04, 3 Si at 2.22", "height_over_the_clean_slab's_outermost_atom_A": -0.18, "most_displaced_atom_of_the_slab": "H, by 0.18 Å", "adatom's_Bader_charge_e": -0.02, "adatom's_Hirshfeld_moment_muB": 0.0, "highest_filled_and_lowest_empty_level_at_the_sampled_k_points_from_the_vacuum_eV": {"r²SCAN+rVV10": [-5.1, -3.44], "HSE06+D3(BJ)": [-5.86, -3.22]}, "atoms_around_the_adatom_A": "Ni 0.00 0.00 0.00; H 0.82 1.42 0.29; H -1.64 0.00 0.29; H 0.82 -1.42 0.29; C 0.00 0.00 -2.04; Si 0.88 -1.53 -1.34; Si 0.88 1.53 -1.34; Si -1.76 0.00 -1.34; H 3.56 0.00 0.19; H -1.78 -3.08 0.19; H -1.78 3.08 0.19; C 2.66 -1.54 -1.92; C 2.66 1.54 -1.92; C 0.01 -3.08 -1.92; C -2.67 -1.53 -1.92; C 0.01 3.08 -1.92; C -2.67 1.53 -1.92; Si 3.54 0.00 -1.30; Si -1.77 -3.07 -1.30; Si -1.77 3.07 -1.30; Si 0.00 0.00 -3.87"}, "saddle of the hop": {"energy_over_the_lowest_site_eV": 0.553, "nearest_neighbours_A": "2 H at 1.58, 1 H at 2.15, 2 Si at 2.26", "height_over_the_clean_slab's_outermost_atom_A": 0.2, "most_displaced_atom_of_the_slab": "H, by 0.22 Å", "adatom's_Bader_charge_e": 0.01, "adatom's_Hirshfeld_moment_muB": 0.0, "highest_filled_and_lowest_empty_level_at_the_sampled_k_points_from_the_vacuum_eV": {"r²SCAN+rVV10": [-4.6, -3.14], "HSE06+D3(BJ)": [-5.35, -2.94]}, "adatom's_rough_share_of_the_motion_along_the_path": 0.68, "atoms_around_the_adatom_A": "Ni 0.00 0.00 0.00; H -1.25 -0.96 -0.03; H 1.46 0.60 -0.03; H -1.07 1.85 -0.17; Si -1.10 -1.01 -1.69; Si 1.43 0.45 -1.69; C 0.65 -1.12 -2.38; Si -1.13 1.96 -1.68; H 1.50 -2.60 -0.21; C -2.05 0.47 -2.33; C 0.62 2.01 -2.33; Si 1.52 -2.63 -1.71; H -3.79 0.46 -0.20; H 1.50 3.51 -0.20; C -2.02 -2.58 -2.25; C 3.25 0.46 -2.25; Si -3.82 0.46 -1.69"}, "other site 1": {"energy_over_the_lowest_site_eV": 0.469, "nearest_neighbours_A": "1 H at 1.64, 2 H at 1.65, 3 Si at 2.34", "height_over_the_clean_slab's_outermost_atom_A": 0.12, "most_displaced_atom_of_the_slab": "H, by 0.18 Å", "adatom's_Bader_charge_e": 0.03, "adatom's_Hirshfeld_moment_muB": 0.0, "highest_filled_and_lowest_empty_level_at_the_sampled_k_points_from_the_vacuum_eV": {"r²SCAN+rVV10": [-4.79, -3.17]}, "atoms_around_the_adatom_A": "Ni 0.00 0.00 0.00; H 1.64 0.00 -0.01; H -0.83 -1.42 -0.01; H -0.83 1.42 -0.01; Si 1.69 0.00 -1.62; Si -0.85 -1.46 -1.62; Si -0.85 1.47 -1.62; C 0.90 -1.56 -2.28; C 0.90 1.57 -2.28; C -1.81 0.00 -2.28; H 1.76 -3.05 -0.13; H 1.76 3.06 -0.13; H -3.53 0.00 -0.13; Si 1.78 -3.08 -1.63; Si 1.78 3.08 -1.63; Si -3.56 0.00 -1.63; C 3.51 0.00 -2.18; C -1.76 -3.04 -2.18; C -1.76 3.05 -2.18"}, "structure with a surface bond to H opened": {"found": "Apart from the search, by a relaxation that began with the atom inside such a bond. Here one Si–H bond has gone from 1.49 to 3.33 Å, with that H 1.51 Å from the adatom.", "nearest_neighbours_A": "1 H at 1.51, 1 H at 1.88, 1 H at 1.90, 1 Si at 2.36", "height_over_the_clean_slab's_outermost_atom_A": 0.57, "most_displaced_atom_of_the_slab": "H, by 2.09 Å, with its neighbours 1 Ni at 1.51 Å", "adatom's_Hirshfeld_moment_muB": 1.46, "atoms_around_the_adatom_A": "Ni 0.00 0.00 0.00; H 0.53 0.81 1.16; H -1.18 1.35 -0.57; H -1.16 -1.39 -0.57; Si 1.28 -0.03 -1.98; Si -1.28 1.49 -2.11; Si -1.28 -1.54 -2.12; C 0.47 1.53 -2.73; C 0.47 -1.58 -2.74; H 1.33 3.03 -0.58; H 1.32 -3.05 -0.58; C -2.20 -0.03 -2.70; Si 1.35 3.05 -2.06; Si 1.35 -3.09 -2.08; H -3.94 -0.03 -0.57; C 3.10 -0.02 -2.63"}}, "clean_surface": {"band_edges_on_a_Γ_centred_3x3_mesh_from_the_vacuum_eV": {"r²SCAN+rVV10": [-6.13, -3.29], "HSE06+D3(BJ)": [-6.49, -3.07]}, "the_same_at_the_k_points_of_the_adatom's_runs,_which_can_miss_the_edges": {"r²SCAN+rVV10": [-6.13, -3.29], "HSE06+D3(BJ)": [-6.49, -3.07]}}, "free_atom": {"moment_muB": {"r²SCAN+rVV10": 2.0, "rev-vdW-DF2": 2.0, "PBEsol": 2.0, "HSE06+D3(BJ)": 2.0}}, "notes_on_the_results": {"doubts": ["The search's lowest site opens no bond of the surface's caps. A separate start, with the atom inside one of the surface's bonds to H, ended with one Si–H bond open, 1.57 eV higher in r²SCAN+rVV10. That is only a local minimum, and other such structures, which can be far lower, weren't sought.", "For the free atom, the program warned in rev-vdW-DF2 that it couldn't confirm the electronic state as the lowest.", "For the saddle of the hop, the program warned in HSE06+D3(BJ) that D3's coefficients switch near this geometry, which affects the adsorption energy."]}, "run_times": ["r²SCAN+rVV10 relaxation of a clean slab (120 atoms): 69 s on 16 vCPUs (AMD EPYC).", "search for sites and paths on the learned potential PET-OMat-S v1.0.0 (121 atoms): 118 s on 16 vCPUs (AMD EPYC).", "r²SCAN+rVV10 single points that steer the search in the DFT code, 5 runs (121 atoms): 11 to 21 s each on one H100.", "search for sites and paths on the learned potential PET-MAD-S v1.6.0, corrected to the DFT points so far, 5 runs (121 atoms): 133 to 341 s each on 16 vCPUs (AMD EPYC).", "r²SCAN+rVV10 points that settle a minimum, and its search for lower states, in the DFT code, 3 runs (121 atoms): 34 to 83 s each on one H100.", "r²SCAN+rVV10 points that settle a saddle, and its search for lower states, in the DFT code, 2 runs (121 atoms): 43 to 59 s each on one H100.", "search for sites between the caps, on the learned potential PET-OMat-S v1.0.0 (121 atoms): 106 s on 16 vCPUs (AMD EPYC).", "search for sites between the caps, on the learned potential PET-MAD-S v1.6.0 (121 atoms): 95 s on 16 vCPUs (AMD EPYC).", "r²SCAN+rVV10 single point of a clean slab, with the search for lower states, in the DFT code (120 atoms): 82 s on 16 vCPUs (AMD EPYC).", "r²SCAN+rVV10 states of a free atom in the DFT code (1 atoms): 150 s on 8 vCPUs (AMD EPYC).", "r²SCAN+rVV10 single point of a clean slab, for its band edges, in the DFT code (120 atoms): 12 s on one H200.", "rev-vdW-DF2 relaxation of a clean slab, 2 runs (120 atoms): 32 to 186 s each on 16 vCPUs (Intel Xeon, Intel Xeon 6975P-C).", "rev-vdW-DF2 points that settle a minimum, and its search for lower states, in the DFT code, 2 runs (121 atoms): 45 to 70 s each on one H100.", "PBEsol relaxation of a clean slab, 2 runs (120 atoms): 14 to 62 s each on 16 vCPUs (AMD EPYC, Intel Xeon 6975P-C).", "PBEsol points that settle a minimum, and its search for lower states, in the DFT code, 2 runs (121 atoms): 38 to 74 s each on one H100.", "r²SCAN+rVV10 single points for the adatom's vibrations in the DFT code, 2 runs (121 atoms): 19 to 27 s each on one H100.", "rev-vdW-DF2 single point of a clean slab, with the search for lower states, in the DFT code (120 atoms): 129 s on 16 vCPUs (Intel Xeon).", "rev-vdW-DF2 states of a free atom in the DFT code (1 atoms): 324 s on 8 vCPUs (AMD EPYC).", "rev-vdW-DF2 points that settle a saddle, and its search for lower states, in the DFT code (121 atoms): 34 s on one H100.", "PBEsol single point of a clean slab, with the search for lower states, in the DFT code (120 atoms): 102 s on 16 vCPUs (Intel Xeon).", "PBEsol states of a free atom in the DFT code (1 atoms): 27 s on 8 vCPUs (AMD EPYC).", "PBEsol points that settle a saddle, and its search for lower states, in the DFT code (121 atoms): 46 s on one H100.", "HSE06+D3(BJ) single point of a clean slab, with the search for lower states, in the DFT code (120 atoms): 382 s on 32 vCPUs (AMD EPYC).", "HSE06+D3(BJ) states of a free atom in the DFT code (1 atoms): 253 s on 8 vCPUs (AMD EPYC).", "HSE06+D3(BJ) single point of a clean slab, for its band edges, in the DFT code (120 atoms): 96 s on 32 vCPUs (AMD EPYC 9755).", "HSE06+D3(BJ) single points, with the search for lower states, in the DFT code (121 atoms): 51 s on one H100."]}